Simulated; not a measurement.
{"formula": "Mn2NbO3(PO4)", "space_group": "Cm", "property": "orbital make-up of the electronic states", "method": {"name": "r²SCAN+U (U = 1.7 eV on Mn), with Löwdin's projections of the states", "program": "our DFT code", "known_error": "In our tests on eleven compounds of Cr to Ni, VASP's U, which acts on other orbitals than our DFT code's, gave the d states 1 to 9 points more of the valence edge, in one made the lowest empty state another band's, and moved the d states' centre up by up to 0.4 eV and the anion's p down by up to 0.6 in the five where those were compared, while another choice of orbitals often changes a share by 10 to 60% of itself."}, "notes": ["Our DFT code projects the states on free atoms' orbitals, made orthogonal by Löwdin's method, and our own script averages over energy, so counts and shares are approximate.", "A shell's centre is the mean energy of the middle 80% of its filled states, over all its element's atoms, and its marks are the means around their 10% and 90% points. Its count includes its share of the bonds, so a formally empty shell has one too.", "What a shell has below the lowest energy that is counted, as in the 2s bands of N, O and F, is left out, so its count can be short.", "Energies are from the valence-band top, and states are counted down to −12 eV. A shell may have gaps between its marks, so its centre is a mean and needn't be a level. Weight in a distant band can pull a mark far out, and the centre too.", "The U lowers the filled states of the shell that it acts on and raises the empty ones, so these figures depend on its size.", "The shares of the highest filled and the lowest empty state are means over any states that are degenerate with them. Those within 0.3 eV can differ, since a flatter band nearby can outweigh that state.", "The rest of the states lies in shells that aren't named, such as most elements' outer s, or in no orbital, as between the atoms. Most metals' empty p shells aren't projected on, so their neighbours' counts and shares take in part of that weight.", "The remaining notes are on the crystal's structure and ground state.", "In our tests on oxides of divalent Mn or Ni, the gap in r²SCAN with a U was mostly too narrow, by up to 1.8 eV.", "r²SCAN+U can choose the wrong magnetic order, or give one to a crystal that really has none."], "structure": {"cell": {"a": 6.532, "b": 8.741, "c": 5.048, "beta": 102.16}, "sites": [["Mn", "4b", 0, 0.1947, 0], ["Nb", "2a", 0.2504, 0, 0.5853], ["P", "2a", 0.7302, 0, 0.3962], ["O", "2a", 0.1207, 0, 0.2209], ["O", "2a", 0.5364, 0, 0.529], ["O", "2a", 0.9209, 0, 0.6405], ["O", "4b", 0.2277, 0.3548, 0.2252], ["O", "4b", 0.2596, 0.1767, 0.7864]], "relaxed_in": "r²SCAN+U (U = 1.7 eV on Mn)", "starting_structure": "a calculated one from the Open Quantum Materials Database"}, "values": {"filled_shells": {"Mn 3d": {"electrons_per_atom": 5.1, "centre_eV": -2.34, "lower_mark_eV": -4.9, "upper_mark_eV": -0.5}, "Nb 4d": {"electrons_per_atom": 2.6, "centre_eV": -4.82, "lower_mark_eV": -7.0, "upper_mark_eV": -2.2}, "P 3p": {"electrons_per_atom": 1.0, "centre_eV": -6.52, "lower_mark_eV": -7.5, "upper_mark_eV": -3.7}, "O 2p": {"electrons_per_atom": 5.0, "centre_eV": -3.94, "lower_mark_eV": -6.9, "upper_mark_eV": -1.7}}, "shares_within_0.3_eV_of_the_valence_band_top_percent": {"Mn 3d": 52, "O 2p": 39, "Nb 4d": 5, "the rest": 4}, "shares_within_0.3_eV_of_the_conduction_band_bottom_percent": {"Nb 4d": 67, "O 2p": 20, "Mn 3d": 5, "P 3p": 1, "the rest": 7}, "shares_of_the_highest_filled_state_percent": {"Mn 3d": 50, "O 2p": 42, "Nb 4d": 5, "the rest": 3}, "shares_of_the_lowest_empty_state_percent": {"Nb 4d": 67, "O 2p": 16, "Mn 3d": 4, "P 3p": 2, "the rest": 10}}, "ground_state": {"method": "r²SCAN+U", "program": "our DFT code", "energy_above_hull_meV_per_atom": 31, "magnetic_order": "antiferromagnetic"}, "run_times": {"this_property": ["Our DFT code, r²SCAN+U single point with density of states (22 atoms, 80 k-points, 810-point k-mesh for the density of states, spin-polarised): 1.8 min on 16 vCPUs (AMD EPYC)."]}}